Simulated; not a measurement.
{"formula": "V6InSi", "space_group": "Pm-3", "property": "relaxed structure and formation energy", "method": {"name": "r²SCAN", "program": "dft", "known_error": "On magnetic metals in our tests, it missed measured formation enthalpies by 0.08 eV per atom and volumes by 2% on average. Its competing phases and elements may have used any of our builds. Put on one zero, their energies agreed within 0.13 meV per atom in nine of ten, but about one magnetic run in fifty ended in another state."}, "notes": ["A learned potential took the relaxation's first steps, and DFT finished it. No distortion of lower symmetry was looked for, except any that an order of spins or orbitals brings, so the crystal may be unstable against one.", "The hull is built from a list of measured and predicted phases of these elements, in the same method. Most of those were relaxed by a learned potential and then loosely by DFT, which in a few left the potential's cell as it was.", "In our tests the cohesive energies of 22 transition metals missed by 0.4 eV per atom on average, and a compound carries its elements' errors in proportion.", "The states at the Fermi level are averaged over about 0.1 eV.", "The formation energy is relative to bcc V, tetragonal In and diamond Si.", "Our list of phases has no other structure of this formula, so none was compared.", "r²SCAN can give a metal moments that are too large, or that the real one lacks, and can choose the wrong order."], "caution": "Some of these results are doubtful; see the notes after them.", "values": {"formation_energy_eV_per_atom": -0.177, "energy_above_hull_meV_per_atom": 105, "cohesive_energy_eV_per_atom": 4.56, "band_gap_eV": 0.0, "states_at_fermi_level_per_eV_per_atom": 1.34, "unenhanced_sommerfeld_coefficient_mJ_per_K2_per_mol_of_atoms": 3.17, "density_g_per_cm3": 6.61, "volume_Å3_per_atom": 14.08, "magnetic_order": "antiferromagnetic", "kind_of_order_is_decided_in_this_method": false, "net_moment_μB_per_formula_unit": 0.0, "dimensions_of_bonding": 3, "is_polar": false, "nearest_neighbours_Å": {"V–V": 2.26, "V–Si": 2.67, "V–In": 2.73}, "neighbours": {"V": "10 V (1 at 2.26, 1 at 2.56 and 8 at 2.96 Å), 2 Si at 2.67 Å and 2 In at 2.73 Å", "In": "12 V at 2.73 Å [icosahedron]", "Si": "12 V at 2.67 Å [distorted icosahedron]"}, "lowest_mixture_of_other_formulas": [{"formula": "V13Si3", "space_group": "Fm-3", "share_of_atoms": 0.667, "formation_energy_eV_per_atom": -0.395, "structure_is_from": "our own calculations"}, {"formula": "V2In5", "space_group": "P4/mbm", "share_of_atoms": 0.175, "formation_energy_eV_per_atom": -0.106, "structure_is_by_analogy": true}, {"formula": "V", "share_of_atoms": 0.158}], "energy_above_that_mixture_meV_per_atom": 105}, "structure": {"cell": {"a": 4.83}, "sites": [["V", "6f", 0.2655, 0, 0.5], ["In", "1a", 0, 0, 0], ["Si", "1b", 0.5, 0.5, 0.5]], "relaxed_in": "r²SCAN", "before_relaxation": {"source": "a guess, made by putting other elements into a structure that a learned potential had relaxed, and scaling its cell", "space_group": "Pm-3", "cell": {"a": 4.81}, "sites": [["V", "6f", 0.2553, 0, 0.5], ["In", "1a", 0, 0, 0], ["Si", "1b", 0.5, 0.5, 0.5]]}}, "notes_on_the_results": {"notes": ["The magnetic order is undecided, since the lowest states are too close to rank with confidence.", "In its magnetic order, a distortion strains the crystal by up to 0.7% and shifts atoms by up to 0.02 Å, which is averaged out in the structure that is given."]}, "run_times": {"relaxation_and_ground_state": ["The learned potential PET-OMat, first guess at the structure, which DFT may not use (8 atoms): 9 s on 4 vCPUs (AMD EPYC).", "r²SCAN single point, 10 runs (8 atoms): from 7 s (432 k-points, light settings) to 62 s (432 k-points, spin-polarised, light settings) on 4 vCPUs (AMD EPYC), summing to 4.1 min.", "r²SCAN single point, 6 runs (spin-polarised): from 12 s (16 atoms, 6×6×6 k-mesh, light settings) to 29 s (16 atoms, 432 k-points) on 16 vCPUs (AMD EPYC), summing to 1.7 min.", "r²SCAN relaxation, 3 runs (spin-polarised): from 7 s (8 atoms, 432 k-points, 4 steps) to 36 s (16 atoms, 160 k-points, 5 steps) on 16 vCPUs, summing to 55 s.", "r²SCAN single point with band energies (16 atoms, 432 k-points, bands at 171 k-points, spin-polarised): 68 s on 16 vCPUs (AMD EPYC).", "Together these used 78 vCPU-minutes."]}}